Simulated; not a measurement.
{"formula": "SrV2O6", "space_group": "Pnma", "property": "dielectric response", "method": {"name": "r²SCAN perturbation theory, at 0 K", "program": "dft", "known_error": "In our tests against measurements, in r²SCAN, electronic permittivities under 5, in transition metals' compounds, were typically 10% off (4 crystals), and static ones under 20 were 4% off (85, mostly measured at room temperature)."}, "notes": ["The indices and the reflectance, at normal incidence, hold well below the gap and above the vibrations, and the polarisability is by Clausius and Mossotti's relation. A single permittivity is a mean over directions, and the single index and the reflectance follow from the mean electronic permittivity. The principal indices are listed lowest first, and the birefringence is their spread.", "Tensors have x along a and y in the plane of a and b, and a Born tensor is that of the atom at its site's listed position, with a row for each direction of the field. An element's sites are numbered in the structure's order.", "The listed frequencies are harmonic, at Γ and transverse, with each degenerate set given once. Stability away from Γ wasn't calculated.", "The remaining notes are on the crystal's structure and ground state.", "In our tests on thirteen oxides of pentavalent V, the gap in r²SCAN was from 13% narrower than the measured one to 30% wider, and more often wider."], "structure": {"cell": {"a": 9.689, "b": 3.646, "c": 12.715}, "sites": [["Sr", "4c", 0.1338, 0.25, 0.1175], ["V", "4c", 0.0025, 0.25, 0.6324], ["V", "4c", 0.2427, 0.25, 0.4067], ["O", "4c", 0.0336, 0.25, 0.404], ["O", "4c", 0.1711, 0.25, 0.608], ["O", "4c", 0.2817, 0.25, 0.2842], ["O", "4c", 0.3078, 0.25, 0.9307], ["O", "4c", 0.3927, 0.25, 0.4751], ["O", "4c", 0.4744, 0.25, 0.7401]], "relaxed_in": "r²SCAN", "starting_structure": "a measured one from the Crystallography Open Database"}, "values": {"static_permittivity": 15.6, "electronic_permittivity": 4.33, "ionic_permittivity": 11.3, "refractive_index": 2.08, "principal_refractive_indices": [1.974, 2.041, 2.218], "birefringence": 0.244, "reflectance_below_the_gap": 0.123, "electronic_polarisability_Å3_per_formula_unit": 14.1, "static_permittivity_tensor": [[11.5, 0, 0], [0, 24.6, 0], [0, 0, 10.6]], "electronic_permittivity_tensor": [[4.16, 0, 0], [0, 4.92, 0], [0, 0, 3.9]], "born_charges_e": [{"site": "Sr", "mean": 2.95, "tensor": [[3.11, 0, -0.42], [0, 2.41, 0], [0.01, 0, 3.34]]}, {"site": "V1", "mean": 4.37, "tensor": [[3.91, 0, -0.58], [0, 5.99, 0], [-0.2, 0, 3.22]]}, {"site": "V2", "mean": 4.37, "tensor": [[3.68, 0, -0.04], [0, 5.73, 0], [0.71, 0, 3.69]]}, {"site": "O1", "mean": -2.44, "tensor": [[-1.52, 0, -0.03], [0, -4.88, 0], [-0.32, 0, -0.91]]}, {"site": "O2", "mean": -1.87, "tensor": [[-3.12, 0, 0.57], [0, -1.27, 0], [0.42, 0, -1.22]]}, {"site": "O3", "mean": -1.3, "tensor": [[-0.66, 0, 0.6], [0, -0.77, 0], [0.28, 0, -2.48]]}, {"site": "O4", "mean": -2.4, "tensor": [[-1.64, 0, 0.09], [0, -4.69, 0], [0.29, 0, -0.85]]}, {"site": "O5", "mean": -2.09, "tensor": [[-2.88, 0, -0.88], [0, -1.37, 0], [-0.98, 0, -2.01]]}, {"site": "O6", "mean": -1.6, "tensor": [[-0.87, 0, -0.68], [0, -1.15, 0], [-0.45, 0, -2.78]]}], "infrared_active_frequencies_cm-1": [69, 105, 110, 113, 128, 130, 134, 150, 159, 171, 212, 229, 241, 252, 258, 263, 279, 281, 286, 308, 311, 313, 378, 379, 394, 403, 444, 445, 459, 506, 509, 539, 562, 661, 807, 824, 897, 917, 921, 938, 1010, 1032], "permittivity_that_each_adds": [0.04, 0.0, 0.83, 0.37, 0.95, 0.0, 0.16, 0.84, 0.01, 0.25, 0.4, 0.02, 0.0, 0.0, 1.51, 2.87, 0.02, 0.06, 0.0, 0.12, 0.01, 0.0, 0.0, 0.0, 0.01, 0.02, 1.79, 0.1, 0.02, 0.02, 0.01, 0.17, 0.02, 0.01, 0.09, 0.28, 0.05, 0.01, 0.03, 0.08, 0.07, 0.0], "other_optical_frequencies_cm-1": [58, 79, 79, 81, 92, 102, 103, 109, 112, 115, 131, 132, 143, 154, 164, 166, 169, 169, 178, 198, 211, 241, 249, 255, 261, 262, 269, 276, 280, 285, 285, 290, 305, 305, 307, 316, 318, 321, 327, 348, 348, 408, 413, 445, 448, 448, 456, 458, 496, 499, 539, 564, 661, 669, 669, 844, 854, 873, 929, 945, 946, 1014, 1057], "highest_polar_longitudinal_frequency_cm-1": 1058}, "ground_state": {"method": "r²SCAN", "program": "dft", "energy_above_hull_meV_per_atom": 0, "magnetic_order": "none"}, "notes_on_the_results": {"notes": ["Of the 11.3 that the ions add to the mean permittivity, 2.87 comes from the vibration at 263 cm⁻¹ (kinetic energy 84% O and 11% V), 1.79 from that at 444 cm⁻¹ (94% O) and 1.51 from that at 258 cm⁻¹ (80% O and 20% V). The lowest vibration that adds 0.1 or more is at 110 cm⁻¹ (37% Sr, 34% V and 29% O), and adds 0.83. The polar vibrations' mean frequency, weighted by what each adds and taken over inverse squares, is 194 cm⁻¹.", "The lowest optical vibration's kinetic energy is 38% V, 35% Sr and 28% O, and the highest one's 74% O and 26% V.", "The structure's symmetry forbids piezoelectricity."]}, "run_times": {"this_property": ["r²SCAN DFPT Γ-point phonons, permittivity and Born charges with their ground state (36 atoms, 20 k-points, 80-point k-mesh for the field's response in a reduced basis): 32 min on 16 vCPUs (Intel Xeon)."]}}